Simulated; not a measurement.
{"formula": "HfCoGa2", "space_group": "I4mm", "property": "electric field gradients and quadrupole couplings", "method": {"name": "r²SCAN", "program": "dft", "known_error": "In our tests on 74 crystals, 83 quadrupole couplings of various elements lay typically 10% from the measured ones, and within 25% four times in five, though small ones can be far off."}, "notes": ["The gradients are for atoms at rest. Vzz is the tensor's principal value of largest size. A coupling is the size of eQVzz/h, for the isotope's tabulated quadrupole moment Q (Stone, IAEA, INDC(NDS)-0833, 2021). A site's number counts its element's sites in the structure's order.", "Spin–orbit coupling is left out, which can move the gradients at and beside Hf. In our tests it moved some heavy elements' by next to nothing, and Bi's in Bi₂Se₃ by over half."], "caution": "Some of these results are doubtful; see the notes after them.", "structure": {"cell": {"a": 12.147, "c": 8.051}, "sites": [["Hf", "2a", 0, 0, 0], ["Hf", "2a", 0, 0, 0.4637], ["Hf", "8c", 0.2006, 0.2006, 0.5814], ["Hf", "8d", 0.2807, 0, 0.0694], ["Co", "4b", 0, 0.5, 0.3433], ["Co", "8c", 0.1627, 0.1627, 0.9266], ["Co", "8d", 0.2162, 0, 0.433], ["Ga", "8c", 0.1317, 0.1317, 0.2376], ["Ga", "8d", 0.1617, 0, 0.7445], ["Ga", "8d", 0.3838, 0, 0.5939], ["Ga", "16e", 0.1399, 0.3516, 0.3328]], "relaxed_in": "r²SCAN", "starting_structure": "a measured one from the Crystallography Open Database"}, "values": {"sites": {"Hf1": {"Vzz_1e21_V_per_m2": 19.2, "asymmetry": 0.0, "isotope": "177Hf", "quadrupole_coupling_size_MHz": 1568, "highest_NQR_line_MHz": 336}, "Hf2": {"Vzz_1e21_V_per_m2": 26.3, "asymmetry": 0.0, "isotope": "177Hf", "quadrupole_coupling_size_MHz": 2141, "highest_NQR_line_MHz": 459}, "Hf3": {"Vzz_1e21_V_per_m2": -11.2, "asymmetry": 0.5, "isotope": "177Hf", "quadrupole_coupling_size_MHz": 909, "highest_NQR_line_MHz": 190}, "Hf4": {"Vzz_1e21_V_per_m2": -9.23, "asymmetry": 0.91, "isotope": "177Hf", "quadrupole_coupling_size_MHz": 752, "highest_NQR_line_MHz": 147}, "Co1": {"Vzz_1e21_V_per_m2": -0.26, "asymmetry": 0.95, "isotope": "59Co", "quadrupole_coupling_size_MHz": 2.63, "highest_NQR_line_MHz": 0.51}, "Co2": {"Vzz_1e21_V_per_m2": 1.32, "asymmetry": 0.97, "isotope": "59Co", "quadrupole_coupling_size_MHz": 13.4, "highest_NQR_line_MHz": 2.58}, "Co3": {"Vzz_1e21_V_per_m2": -2.24, "asymmetry": 0.17, "isotope": "59Co", "quadrupole_coupling_size_MHz": 22.8, "highest_NQR_line_MHz": 4.86}, "Ga1": {"Vzz_1e21_V_per_m2": 8.48, "asymmetry": 0.81, "Vzz_axis": "at 88° to its shortest bond (to Co)", "isotope": "69Ga", "quadrupole_coupling_size_MHz": 35.1, "highest_NQR_line_MHz": 19.4}, "Ga2": {"Vzz_1e21_V_per_m2": 10.5, "asymmetry": 0.29, "Vzz_axis": "at right angles to c", "isotope": "69Ga", "quadrupole_coupling_size_MHz": 43.4, "highest_NQR_line_MHz": 22.0}, "Ga3": {"Vzz_1e21_V_per_m2": -5.01, "asymmetry": 0.02, "Vzz_axis": "towards a neighbouring Co", "isotope": "69Ga", "quadrupole_coupling_size_MHz": 20.7, "highest_NQR_line_MHz": 10.4}, "Ga4": {"Vzz_1e21_V_per_m2": -5.2, "asymmetry": 0.25, "Vzz_axis": "at 55° to its shortest bond (to Co)", "isotope": "69Ga", "quadrupole_coupling_size_MHz": 21.5, "highest_NQR_line_MHz": 10.9}}}, "ground_state": {"method": "r²SCAN", "program": "dft", "energy_above_hull_meV_per_atom": 0, "magnetic_order": "none"}, "notes_on_the_results": {"notes": ["By Löwdin's projections, Ga1's p orbital along the axis of Vzz holds 0.73 electrons, and the two across it 0.88 each on average; Ga2's p orbital along the axis of Vzz holds 0.65 electrons, and the two across it 0.88 each on average; Ga4's p orbital along the axis of Vzz holds 0.90 electrons, and the two across it 0.76 each on average. These counts move charge from anions to cations, so they compare only between sites with like neighbours, and to about 0.03 electron. In our tests such counts followed large changes of a gradient, but not always those of about 10%.", "At Hf1, Hf2, Hf3, Hf4, Co1, Co2 and Co3, a coarser mesh of k-points may change the gradient by up to a quarter, or by 0.04 × 10²¹ V/m² where it is small.", "Where the asymmetry is near 1, Vzz's sign and axis say little."]}, "run_times": {"this_property": ["r²SCAN single point with electric field gradients, 2 runs (40 atoms): 83 s (96 k-points) and 2.9 min (180 k-points) on 16 vCPUs (AMD EPYC).", "r²SCAN single point (40 atoms, 160 k-points): 2.8 min on 16 vCPUs (AMD EPYC).", "Together these used 1.9 vCPU-hours."]}}